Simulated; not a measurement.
{"material": "amorphous SiO₂/largely crystalline HfO₂ with an oxide layer of Ba", "family": "dipole layers between amorphous silica and largely crystalline hafnia", "design": {"dopant": "Ba", "codopant": null, "share": 50}, "added_cations_1e14_per_cm2": {"Ba": 7.26}, "method": "Learned potentials made this structure. NEP89 quenched the two films, and PET-MAD relaxed them, and then, with every mass set to 25 u, melted the middle of the stack at 5000 K, held it at 3200 K for 4.5 ps, cooled it to 1400 K in 9 ps and then to 100 K, and relaxed it. r²SCAN at 500 eV (PAW, Γ point, dipole correction) then relaxed it for up to 12 steps, towards 0.12 eV/Å. Atoms tagged 0 stayed where the potentials put them, and those tagged 2 moved as one body. The undoped stacks' and crystalline oxides' values were calculated beforehand in the DFT code, with the same PAW files. A threshold shift is the vacuum step of a blank, which is the same stack with a layer of HfO₂, less this stack's.", "check_against_measurements": "This method missed its check: for six elements, differences between mean shifts were 0.32 V off, where 0.25 was allowed and predicting no change gives 0.44. That supports a large change's direction, and not its size. The other quantities are unchecked. No measured shift was compared for Ba.", "limits": "There is no silicon channel, gate metal or fixed charge, and the layer was put at the interface by hand. The potentials have no explicit long-range electrostatics. PET-MAD's energies favour large dipoles more than r²SCAN's do, so it probably exaggerates differences between layers. The slab's free faces can set its gap. The melt's height is fixed by an assumed volume for each oxide, which the added thickness mostly repeats.", "note": "This is one small glass. Its step scatters from glass to glass by 0.6 to 1.2 V, depending on the layer, so only the mean of many is a prediction. A state's shares are as the DFT code divides it among the atoms, and another division would give other shares.", "zero_of_the_shifts": "The blank only adds HfO₂ to HfO₂, which should shift nothing, yet its vacuum step lies 0.26 ± 0.05 V from that of the stack with no layer, for an unknown cause. So the zero of these shifts is unsure by about that much, and those from the blank were mostly more negative than the measured ones.", "threshold_shift_of_all_cells_V": {"mean": -1.329, "standard_error": 0.079, "cells": 126, "mean_from_the_stack_with_no_layer": -1.066}, "r2SCAN": {"vacuum_step_hafnia_less_silica_eV": 0.175, "slab_gap_eV": 3.599, "highest_filled_state_shares": {"Si": 0.0, "O": 0.93, "Hf": 0.04, "Ba": 0.03}, "lowest_empty_state_shares": {"Si": 0.29, "O": 0.66, "Hf": 0.0, "Ba": 0.05}, "threshold_shift_V": -1.801, "largest_force_left_eV_per_angstrom": 0.733, "dopants": {"Ba": {"effective_coordination_number": 5.49, "oxygen_bond_angstrom": 2.672, "share_of_its_oxygens_on_Si": 0.52, "share_of_its_oxygens_on_Hf": 0.48}}, "Si_O_Si_bridges": 44, "oxygens_on_one_Si": 8, "O_O_bonds": 0}, "structure_from_the_learned_potentials": {"cell_angstrom": [10.5, 10.5, 30.0], "elements": "Si Si O O Si O O Si O Si Si Si O O O O Si Si O O O O Si O O O O O Si O Si O O O O O Si O Si O Si O O O O O O O O O Si O Si Si Si Si O Si O O O O O Si Si O O O O O O Si O O O O O O Hf O O O O O Hf O O Hf O Hf O O Hf O O O Hf Hf O Hf Hf O O Hf O O O O Hf Hf O Hf Hf Hf O O O O Hf O O O O O O O Hf O Hf Hf O O Hf O O O O Hf Hf Hf O Hf O O O Ba Ba Ba Ba O O Ba O O Ba O Ba O Ba O", "tags": "1001111011100101110100101010010110101001110001111110100011100001001110101122122121122222211111211212222112122221212111122211111121222121212111221111111111111111", "positions_angstrom": [[0.184, 4.796, 13.477], [10.06, 7.42, 6.529], [2.42, 7.739, 7.668], [3.806, 7.541, 9.732], [9.69, 1.777, 13.109], [0.478, 3.462, 9.596], [6.369, 6.086, 9.869], [6.4, 3.985, 7.076], [4.999, 10.133, 10.505], [3.989, 0.562, 11.526], [6.216, 2.413, 11.751], [7.18, 6.887, 6.223], [9.618, 8.591, 7.581], [3.875, 0.018, 13.002], [2.889, 2.609, 8.592], [0.549, 9.645, 10.265], [9.99, 3.786, 10.841], [7.306, 4.731, 9.825], [6.654, 5.325, 6.133], [4.123, 4.825, 10.094], [2.307, 5.9, 5.872], [6.117, 7.909, 5.492], [4.819, 6.318, 10.347], [0.992, 3.598, 7.066], [6.626, 3.636, 10.768], [8.722, 7.001, 5.663], [9.471, 8.435, 12.101], [6.251, 1.048, 8.64], [8.091, 9.01, 7.946], [9.454, 5.943, 13.395], [3.432, 8.661, 8.518], [2.512, 0.765, 10.765], [10.393, 3.156, 13.849], [0.709, 1.144, 8.513], [8.861, 4.867, 10.342], [4.889, 4.062, 7.645], [8.788, 7.487, 13.32], [2.571, 5.163, 8.346], [4.986, 8.916, 6.117], [7.415, 4.156, 15.477], [1.609, 0.19, 9.554], [1.481, 8.582, 12.439], [0.806, 8.001, 5.625], [0.138, 6.085, 7.29], [6.625, 2.439, 6.494], [0.132, 0.47, 12.608], [7.031, 1.066, 11.201], [8.94, 8.193, 14.741], [9.377, 2.52, 11.63], [0.487, 4.642, 11.833], [6.142, 3.895, 14.541], [2.778, 10.134, 8.51], [0.258, 9.481, 11.947], [1.266, 2.675, 8.401], [3.678, 4.028, 8.712], [6.469, 0.862, 7.015], [4.791, 6.729, 11.883], [5.688, 6.823, 13.26], [6.457, 2.802, 13.29], [7.447, 4.266, 8.275], [7.717, 10.283, 6.959], [4.834, 8.659, 7.724], [3.55, 8.438, 5.431], [6.482, 0.13, 9.973], [1.484, 5.181, 7.12], [7.299, 7.582, 7.709], [4.654, 2.066, 11.455], [7.59, 9.504, 9.452], [8.727, 1.174, 14.196], [5.354, 0.035, 6.09], [7.195, 7.403, 12.916], [2.321, 7.546, 6.053], [0.174, 2.13, 19.382], [7.867, 5.957, 18.865], [3.657, 4.336, 24.518], [6.102, 7.83, 24.566], [8.334, 8.809, 18.64], [6.422, 6.079, 22.754], [7.539, 0.831, 23.034], [2.616, 6.039, 18.84], [3.701, 6.075, 22.558], [5.122, 0.935, 20.656], [10.386, 7.814, 20.691], [8.956, 9.578, 22.557], [7.54, 4.33, 23.04], [8.91, 7.831, 24.515], [3.656, 0.831, 24.509], [2.291, 7.828, 23.035], [6.098, 0.826, 24.559], [1.257, 4.355, 19.115], [5.084, 4.345, 20.79], [8.09, 0.777, 20.628], [9.115, 9.343, 20.381], [6.133, 7.816, 16.942], [8.904, 0.833, 24.51], [5.727, 9.7, 19.012], [1.358, 7.882, 19.106], [10.204, 6.078, 24.143], [0.638, 4.071, 17.257], [2.291, 4.33, 23.04], [4.956, 9.576, 24.137], [6.421, 2.581, 22.752], [1.176, 9.579, 22.756], [6.512, 4.37, 19.368], [2.569, 0.888, 20.843], [6.101, 4.326, 24.569], [4.793, 3.561, 15.346], [8.95, 2.584, 22.558], [4.953, 6.077, 24.145], [2.288, 0.83, 23.038], [3.7, 2.586, 22.559], [9.2, 6.139, 20.418], [7.542, 7.828, 23.039], [3.937, 2.605, 20.42], [1.172, 6.078, 22.748], [1.37, 0.81, 16.861], [5.308, 5.89, 18.767], [7.794, 7.782, 20.924], [9.162, 2.705, 20.47], [8.908, 4.336, 24.515], [3.704, 9.576, 22.553], [1.171, 2.579, 22.748], [0.11, 6.164, 18.916], [2.598, 7.793, 20.885], [2.544, 4.313, 20.891], [10.299, 4.378, 20.595], [1.659, 0.818, 18.84], [7.942, 2.86, 18.901], [10.203, 9.578, 24.145], [3.913, 6.088, 20.415], [0.852, 7.826, 24.565], [0.847, 0.83, 24.567], [4.953, 2.579, 24.144], [5.418, 2.689, 18.835], [0.851, 4.326, 24.566], [7.792, 4.366, 20.967], [3.66, 7.829, 24.508], [4.138, 9.604, 20.417], [10.202, 2.579, 24.142], [6.545, 7.769, 18.844], [5.092, 7.768, 20.438], [6.614, 1.029, 19.014], [6.427, 9.577, 22.746], [8.95, 6.081, 22.557], [2.694, 2.694, 18.767], [2.634, 9.016, 14.598], [8.98, 2.587, 16.484], [1.254, 6.802, 10.552], [9.701, 6.156, 16.553], [7.324, 0.695, 17.209], [5.818, 5.316, 13.765], [4.367, 6.076, 16.439], [0.245, 9.86, 19.242], [1.061, 8.007, 17.117], [9.802, 9.768, 16.686], [1.326, 5.287, 14.427], [6.564, 9.71, 15.213], [4.879, 7.743, 14.293], [2.364, 2.929, 15.76], [2.848, 9.546, 18.877]]}, "structure_after_r2SCAN": {"cell_angstrom": [10.5, 10.5, 30.0], "elements": "Si Si O O Si O O Si O Si Si Si O O O O Si Si O O O O Si O O O O O Si O Si O O O O O Si O Si O Si O O O O O O O O O Si O Si Si Si Si O Si O O O O O Si Si O O O O O O Si O O O O O O Hf O O O O O Hf O O Hf O Hf O O Hf O O O Hf Hf O Hf Hf O O Hf O O O O Hf Hf O Hf Hf Hf O O O O Hf O O O O O O O Hf O Hf Hf O O Hf O O O O Hf Hf Hf O Hf O O O Ba Ba Ba Ba O O Ba O O Ba O Ba O Ba O", "tags": "1001111011100101110100101010010110101001110001111110100011100001001110101122122121122222211111211212222112122221212111122211111121222121212111221111111111111111", "positions_angstrom": [[0.201, 4.919, 13.27], [10.06, 7.42, 6.529], [2.42, 7.739, 7.668], [3.864, 7.58, 9.738], [9.67, 1.988, 12.892], [0.461, 3.475, 9.546], [6.402, 6.186, 9.704], [6.4, 3.985, 7.076], [5.072, 10.203, 10.59], [4.065, 0.705, 11.533], [6.29, 2.55, 11.701], [7.18, 6.887, 6.223], [9.618, 8.591, 7.581], [3.979, 0.27, 13.046], [2.889, 2.609, 8.592], [0.782, 9.617, 10.375], [10.011, 4.039, 10.699], [7.347, 4.849, 9.768], [6.654, 5.325, 6.133], [4.19, 4.829, 10.056], [2.307, 5.9, 5.872], [6.117, 7.909, 5.492], [4.873, 6.324, 10.199], [0.992, 3.598, 7.066], [6.674, 3.812, 10.774], [8.722, 7.001, 5.663], [9.574, 8.569, 12.062], [6.251, 1.048, 8.64], [8.091, 9.01, 7.946], [9.469, 6.046, 13.303], [3.432, 8.661, 8.518], [2.613, 0.862, 10.741], [10.449, 3.317, 13.679], [0.709, 1.144, 8.513], [8.885, 5.094, 10.2], [4.889, 4.062, 7.645], [8.825, 7.599, 13.168], [2.571, 5.163, 8.346], [4.986, 8.916, 6.117], [7.585, 4.228, 15.422], [1.671, 0.226, 9.573], [1.42, 9.085, 13.008], [0.806, 8.001, 5.625], [0.138, 6.085, 7.29], [6.625, 2.439, 6.494], [0.086, 0.761, 12.286], [7.097, 1.192, 11.156], [8.884, 8.272, 14.606], [9.28, 2.851, 11.529], [0.539, 4.871, 11.654], [6.294, 4.039, 14.501], [2.778, 10.134, 8.51], [0.308, 9.668, 11.997], [1.266, 2.675, 8.401], [3.678, 4.028, 8.712], [6.469, 0.862, 7.015], [4.915, 6.618, 11.77], [5.784, 6.939, 13.131], [6.52, 2.949, 13.241], [7.447, 4.266, 8.275], [7.717, 10.283, 6.959], [4.834, 8.659, 7.724], [3.55, 8.438, 5.431], [6.53, 0.179, 9.987], [1.484, 5.181, 7.12], [7.299, 7.582, 7.709], [4.733, 2.2, 11.388], [7.606, 9.531, 9.456], [8.756, 1.315, 13.984], [5.354, 0.035, 6.09], [7.242, 7.557, 12.715], [2.321, 7.546, 6.053], [0.317, 2.178, 18.875], [8.068, 6.027, 18.42], [3.884, 4.411, 24.071], [6.329, 7.905, 24.118], [8.569, 8.804, 18.184], [6.649, 6.154, 22.306], [7.766, 0.906, 22.586], [2.822, 6.136, 18.415], [3.928, 6.15, 22.11], [5.323, 1.027, 20.234], [10.584, 7.902, 20.279], [9.183, 9.653, 22.109], [7.766, 4.405, 22.592], [9.137, 7.906, 24.067], [3.883, 0.906, 24.061], [2.517, 7.903, 22.588], [6.324, 0.901, 24.111], [1.482, 4.471, 18.686], [5.307, 4.427, 20.348], [8.301, 0.845, 20.193], [9.305, 9.405, 19.946], [6.146, 7.98, 16.548], [9.13, 0.908, 24.063], [5.959, 9.782, 18.631], [1.542, 7.982, 18.714], [10.431, 6.153, 23.695], [0.879, 4.206, 16.818], [2.517, 4.405, 22.592], [5.182, 9.651, 23.69], [6.648, 2.656, 22.304], [1.403, 9.654, 22.308], [6.708, 4.446, 18.91], [2.768, 0.958, 20.379], [6.328, 4.4, 24.122], [4.915, 3.746, 15.265], [9.176, 2.659, 22.11], [5.18, 6.152, 23.698], [2.514, 0.905, 22.59], [3.927, 2.661, 22.112], [9.397, 6.216, 19.993], [7.769, 7.903, 22.592], [4.15, 2.699, 19.977], [1.398, 6.153, 22.301], [1.629, 0.874, 16.433], [5.507, 5.979, 18.337], [8.001, 7.853, 20.474], [9.366, 2.784, 20.04], [9.135, 4.411, 24.068], [3.93, 9.651, 22.106], [1.397, 2.654, 22.301], [0.324, 6.267, 18.512], [2.814, 7.902, 20.422], [2.766, 4.398, 20.436], [10.511, 4.44, 20.127], [1.861, 0.913, 18.446], [8.121, 2.927, 18.495], [10.43, 9.653, 23.697], [4.135, 6.171, 19.99], [1.079, 7.901, 24.118], [1.073, 0.905, 24.119], [5.179, 2.654, 23.697], [5.599, 2.767, 18.396], [1.078, 4.401, 24.118], [8.009, 4.449, 20.51], [3.886, 7.904, 24.06], [4.349, 9.687, 19.978], [10.428, 2.654, 23.695], [6.717, 7.847, 18.402], [5.301, 7.85, 20.009], [6.807, 1.122, 18.62], [6.653, 9.652, 22.298], [9.176, 6.156, 22.109], [2.876, 2.779, 18.332], [2.843, 9.546, 15.146], [9.28, 2.643, 16.233], [2.316, 6.959, 12.052], [9.75, 6.27, 16.257], [7.518, 0.758, 16.826], [6.019, 5.511, 13.796], [4.306, 6.247, 16.151], [0.459, 9.939, 18.832], [1.286, 8.119, 16.701], [9.913, 9.876, 16.31], [1.447, 5.454, 14.06], [6.649, 9.933, 14.792], [4.785, 7.887, 13.966], [2.525, 3.012, 15.333], [3.087, 9.646, 18.38]]}, "run_times": ["melt and quench of 2 cells with the learned potential PET-MAD, 64 runs (160 atoms): 2,282 to 7,462 s each on 4 vCPUs (AMD EPYC, Intel Xeon).", "r²SCAN relaxation, 126 runs (160 atoms): 100 to 864 s each on 16 vCPUs (AMD EPYC, Intel Xeon).", "HSE06 single point, 4 runs (160 atoms): 441 to 710 s each on 16 vCPUs (AMD EPYC, Intel Xeon)."]}